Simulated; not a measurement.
{"formula": "Ag2SnSiS4", "space_group": "Pmn2_1", "property": "Seebeck coefficient against doping and temperature", "of": {"carriers": "holes"}, "method": {"name": "Boltzmann equation at a constant relaxation time, on r²SCAN's bands with spin–orbit coupling", "program": "The DFT code and BoltzTraP2 26.3.1", "known_error": "In our only tests with gaps over 1 eV in r²SCAN, on three oxides and TiCoSb, whose gaps reach 2.2 eV, it fell short of all 14 measured coefficients, typically by a third. Our checks add no k-points between the lines that a note describes, so a value can occasionally be off by several times what they show, above all where many bands cross near an edge, as in a supercell."}, "notes": ["Each mass is that of one parabolic band with as many holes and the same conductivity or Seebeck coefficient.", "While one sign of carrier conducts, the coefficient depends on how the relaxation time changes with energy, and not on its length. The second set of values has scattering in proportion to the density of states, which in doped crystals missed measurements by more, nearly always falling short, and sometimes had the wrong sign.", "The highest power factor is sought among the dopings of 10¹⁷ to 10²¹ per cm³ that give the coefficient the carriers' own sign, and leave the Fermi level within 0.5 eV of the gap.", "Doping only moves the Fermi level in the static crystal's bands, which is crude at 10²¹ per cm³. Phonon drag and polarons are left out, and whether the crystal can be so doped or so heated isn't calculated.", "The remaining notes are on the crystal's structure and ground state.", "r²SCAN puts Cu's and Ag's filled d levels too high, so such a compound's gap is typically 0.6 to 1.1 eV too narrow, and can close."], "caution": "Some of these results are doubtful; see the notes after them.", "structure": {"cell": {"a": 9.064, "b": 6.502, "c": 6.184}, "sites": [["Ag", "4b", 0.2521, 0.2034, 0], ["Sn", "2a", 0, 0.2665, 0.4628], ["Si", "2a", 0, 0.6645, 1.0016], ["S", "2a", 0, 0.3521, 0.8879], ["S", "2a", 0, 0.6562, 0.3525], ["S", "4b", 0.1954, 0.8149, 0.9045]], "relaxed_in": "r²SCAN", "starting_structure": "a calculated one from the Alexandria database"}, "values": {"net_doping_per_cm3": [1e+18, 1e+19, 1e+20, 1e+21], "seebeck_coefficient_microvolt_per_K": {"300 K": [609, 412, 221, 61], "600 K": [690, 492, 295, 113], "900 K": [734, 535, 338, 148]}, "seebeck_coefficient_with_scattering_by_density_of_states_microvolt_per_K": {"300 K": [520, 327, 160, 33], "600 K": [631, 434, 241, 68], "900 K": [683, 484, 288, 103]}, "seebeck_coefficient_by_axis_microvolt_per_K": {"a": {"300 K": [614, 416, 222, 56], "600 K": [684, 486, 288, 102], "900 K": [723, 525, 327, 134]}, "b": {"300 K": [599, 402, 219, 66], "600 K": [690, 492, 296, 111], "900 K": [731, 533, 335, 142]}, "c": {"300 K": [null, null, null, 140], "600 K": [800, 602, 412, 240], "900 K": [854, 655, 457, 254]}}, "conductivity_over_relaxation_time_1e18_per_ohm_m_s": {"300 K": [0.041, 0.41, 4.1, 34], "600 K": [0.036, 0.36, 3.5, 30], "900 K": [0.03, 0.3, 2.9, 25]}, "conductivity_over_relaxation_time_by_axis_1e18_per_ohm_m_s": {"a": {"300 K": [0.089, 0.9, 9.2, 73], "600 K": [0.078, 0.78, 7.6, 62], "900 K": [0.062, 0.62, 6.0, 50]}, "b": {"300 K": [0.031, 0.3, 2.9, 26], "600 K": [0.026, 0.26, 2.6, 22], "900 K": [0.021, 0.21, 2.1, 18]}, "c": {"300 K": [null, null, null, 3.5], "600 K": [0.004, 0.04, 0.41, 5.7], "900 K": [0.0058, 0.059, 0.6, 7.3]}}, "undoped_seebeck_coefficient_microvolt_per_K": {"900 K": null}, "undoped_seebeck_coefficient_with_scattering_by_density_of_states_microvolt_per_K": {"900 K": -273}, "undoped_seebeck_coefficient_by_axis_microvolt_per_K": {"a": {"900 K": 612}, "b": {"900 K": 59}, "c": {"900 K": -934}}, "undoped_conductivity_over_relaxation_time_1e18_per_ohm_m_s": {"900 K": 7.7e-05}, "undoped_conductivity_over_relaxation_time_by_axis_1e18_per_ohm_m_s": {"a": {"900 K": 0.00011}, "b": {"900 K": 5.6e-05}, "c": {"900 K": 6.3e-05}}, "undoped_carriers_of_each_sign_per_cm3": {"900 K": 1300000000000000.0}, "fermi_level_below_the_valence_band_top_eV": {"300 K": [-0.1, -0.04, 0.02, 0.15], "600 K": [-0.28, -0.16, -0.04, 0.13], "900 K": [-0.48, -0.3, -0.12, 0.09]}, "conductivity_mass_in_electron_masses": {"300 K": [0.69, 0.69, 0.68, 0.82], "600 K": [0.78, 0.78, 0.8, 0.95], "900 K": [0.95, 0.95, 0.97, 1.1]}, "seebeck_mass_in_electron_masses": {"300 K": [2.5, 2.5, 2.5, 2.1], "600 K": [2.3, 2.3, 2.3, 2.1], "900 K": [2.1, 2.1, 2.1, 2.0]}, "highest_power_factor_over_relaxation_time_1e10_W_per_m_K2_s": {"300 K": 23, "600 K": 44, "900 K": 57}, "doping_at_that_power_factor_per_cm3": {"300 K": 2e+20, "600 K": 5e+20, "900 K": 7e+20}, "seebeck_coefficient_at_that_power_factor_microvolt_per_K": {"300 K": 156, "600 K": 170, "900 K": 181}, "gap_of_these_bands_eV": 1.95}, "ground_state": {"method": "r²SCAN", "program": "dft", "energy_above_hull_meV_per_atom": 11, "magnetic_order": "none"}, "notes_on_the_results": {"notes": ["The bands have a gap of 1.95 eV, against a gap of 1.99 eV without spin–orbit coupling.", "Within 0.3 eV of their top, the valence bands have maxima at the zone-boundary point k = (0.5, 0.5, 0) (one valley, shared by 2 bands), at the zone-boundary point k = (0, 0.5, 0) (one valley, 0.09 eV lower) and at a point near k = (0.04, 0, 0.42) (2 valleys, 0.24 eV lower). Here k is in the reciprocal axes of the conventional cell. Valleys with a barrier of under 15 meV between them count as one. Where two bands cross, the interpolation can make the crossing look like a valley.", "The sums count the calculated bands' states within 1.2 eV of the band edges, with BoltzTraP2's limit on the Fermi function's argument (fd._FD_XMAX) set to 60. For the second set, our script finds the mean squared velocity at each energy in bins of 0.005 meV, on up to eight randomly shifted k-meshes.", "BoltzTraP2 interpolated the bands from 1,626 k-points that symmetry leaves distinct, and misses further points near the edges by about 2 meV. The crystal's lattice planes lie up to 9.1 Å apart, so each k-point near a band edge was put on a line of 16 across the zone, at right angles to those planes. As a check, the sums were repeated with lines of half as many, and with a Fourier series that is smoother from one line to the next, each time with other random shifts. That changes the given tables of Seebeck coefficients and conductivities by 5% or less, with a coefficient's size taken as at least 86 μV/K and at most 500. Any that it changes by over 5%, or doesn't give, is null, as is an axis's coefficient wherever its conductivity is. So is any mass or power factor that rests on one, or itself changes by over 10%, or whose best doping isn't settled.", "The undoped values hang on the gap, and the coefficient above all on the assumption that electrons and holes have the same relaxation time. At 900 K they hold only for a perfect crystal, since a real one's defects can outnumber so few carriers. At 300 and 600 K so few carriers cross the gap that they aren't given.", "The values without an axis are for grains of all orientations side by side. It can conduct under 5% as well along c as it does at best, so the coefficient there is of little use."]}, "run_times": {"this_property": ["r²SCAN+SOC single point with band energies, 5 runs (16 atoms, 24 k-points): from 20 s (bands at 39 k-points) to 52 s (bands at 30 k-points) on 16 vCPUs (AMD EPYC), summing to 3.6 min.", "r²SCAN+SOC single point with band energies, 6 runs (16 atoms, 24 k-points): from 2.9 min (bands at 202 k-points) to 12 min (bands at 201 k-points) on 16 vCPUs (Intel Xeon), summing to 38 min.", "BoltzTraP2, band interpolation and Boltzmann transport, 3 runs (16 atoms, 28 bands): from 47 s to 55 s (both of those: 1,626 irreducible k-points) on 4 vCPUs (AMD EPYC), summing to 2.5 min.", "BoltzTraP2, band interpolation and search for valleys (16 atoms, 28 bands, 421 irreducible k-points): 7 s on 4 vCPUs (Intel Xeon).", "Together these used 11 vCPU-hours."]}}